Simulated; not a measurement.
{"formula": "YSeBr", "space_group": "Pmmn", "property": "band gap", "method": {"name": "HSE06, without phonons or spin–orbit coupling, but for the values that name the coupling", "program": "dft", "known_error": "In our tests on 150 semiconductors to which it gave 1 to 4 eV, HSE06 missed the measured gap by 0.3 eV on average, and was up to about 1 eV too narrow in ionic ones."}, "notes": ["The change that spin–orbit coupling makes to the gap is from HSE06 made self-consistent with it.", "In our tests on 16 gaps under 4 eV, HSE06 with the coupling was 0.2 eV narrower than measured on average, and it can be 1 eV narrower in an ionic crystal."], "caution": "The crystal's structure or ground state is in some doubt; see the notes after the results.", "structure": {"origin_choice": 2, "cell": {"a": 4.11, "b": 5.629, "c": 7.941}, "sites": [["Y", "2a", 0.25, 0.25, 0.1455], ["Se", "2b", 0.25, 0.75, 0.1054], ["Br", "2b", 0.25, 0.75, 0.6135]], "relaxed_in": "r²SCAN+rVV10", "starting_structure": "a calculated one, made by putting other elements into a structure from the Materials Project or the Crystallography Open Database and relaxing it with the learned potential PET-OMat"}, "values": {"band_gap_eV": 3.22, "gap_type": "direct", "valence_top_at": "Γ", "conduction_bottom_at": "Γ", "least_direct_gap_eV": 3.22, "band_gap_with_spin_orbit_eV": 3.11, "least_direct_gap_with_spin_orbit_eV": 3.11}, "ground_state": {"method": "r²SCAN+rVV10", "program": "dft", "energy_above_hull_meV_per_atom": 0, "band_gap_eV": 2.7, "magnetic_order": "none"}, "notes_on_the_results": {"notes": ["The remaining notes are on the crystal's structure and ground state.", "The crystal's relaxation moved far from the starting structure."]}, "run_times": {"this_property": ["HSE06 single point with band energies (6 atoms, 64 k-points, bands at 1 k-point): 12 s on 16 vCPUs (AMD EPYC).", "r²SCAN+SOC single point with band energies (6 atoms, 36 k-points, with a search for the band edges over many further k-points): 7 s on 16 vCPUs (AMD EPYC).", "HSE06+SOC single point (6 atoms, 64 k-points): 72 s on 16 vCPUs (Intel Xeon).", "r²SCAN single point, 2 runs (6 atoms): 5 s (48 k-points) and 10 s (210 k-points) on 4 vCPUs (AMD EPYC).", "r²SCAN single point with band energies, 3 runs (6 atoms, 48 k-points): from 5 s (bands at 7 k-points) to 8 s (bands at 87 k-points) on 4 vCPUs (AMD EPYC), summing to 19 s.", "Together these used 27 vCPU-minutes."]}}